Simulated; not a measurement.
{"formula": "Cr2CoNi3", "space_group": "P2/c", "property": "electric field gradients and quadrupole couplings", "method": {"name": "r²SCAN", "program": "our DFT code", "known_error": "In our tests on 74 crystals, none a known magnet or with a U, 83 quadrupole couplings lay typically 10% from the measured ones, but small ones can be far off, and in four salts with nearly degenerate d orbitals Fe's Mössbauer splittings were mostly 1.6 to 3 times too large."}, "notes": ["The gradients are for atoms at rest. Vzz is the tensor's principal value of largest size. A coupling is the size of eQVzz/h, for the isotope's tabulated quadrupole moment Q (Stone, IAEA, INDC(NDS)-0833, 2021). A site's number counts its element's sites in the structure's order.", "The gradients are those of the magnetic state, whose order, uneven filling of the orbitals or slight distortion can give a site a gradient or an asymmetry that the structure's symmetry forbids. Where it makes a site's atoms differ, the largest is given. An NQR line leaves out the hyperfine field of that order, which would split it.", "The remaining notes are on the crystal's structure and ground state.", "r²SCAN puts the magnetic metals Cr, Fe and Co too low in energy beside many of their compounds, so one that has been made can seem unstable, most of all where that element is among its competing phases.", "r²SCAN can give a metal moments that are too large, or that the real one lacks, and can choose the wrong order.", "r²SCAN's large moments on Cr made several metals' volumes over 5% too large in our tests."], "caution": "Some of these results are doubtful; see the notes after them.", "structure": {"cell": {"a": 4.362, "b": 7.546, "c": 4.397, "beta": 110.03}, "sites": [["Cr", "2e", 0, 0.0912, 0.25], ["Cr", "2f", 0.5, 0.5921, 0.25], ["Co", "2e", 0, 0.746, 0.25], ["Ni", "2e", 0, 0.4185, 0.25], ["Ni", "2f", 0.5, 0.2491, 0.25], ["Ni", "2f", 0.5, 0.9203, 0.25]], "relaxed_in": "r²SCAN", "starting_structure": "a calculated one from the Alexandria database"}, "values": {"sites": {"Cr1": {"Vzz_1e21_V_per_m2": 1.21, "asymmetry": 0.79, "isotope": "53Cr", "quadrupole_coupling_size_MHz": 4.4, "highest_NQR_line_MHz": 2.42}, "Cr2": {"Vzz_1e21_V_per_m2": 1.06, "asymmetry": 0.58, "isotope": "53Cr", "quadrupole_coupling_size_MHz": 3.83, "highest_NQR_line_MHz": 2.02}, "Co": {"Vzz_1e21_V_per_m2": -4.1, "asymmetry": 0.51, "Vzz_axis": "along b (along its bonds to Cr and Ni)", "isotope": "59Co", "quadrupole_coupling_size_MHz": 41.6, "highest_NQR_line_MHz": 8.68}, "Ni1": {"Vzz_1e21_V_per_m2": 1.97, "asymmetry": 0.49, "isotope": "61Ni", "quadrupole_coupling_size_MHz": 7.71, "highest_NQR_line_MHz": 4.01}, "Ni2": {"Vzz_1e21_V_per_m2": -1.0, "asymmetry": 0.71, "isotope": "61Ni", "quadrupole_coupling_size_MHz": 3.94, "highest_NQR_line_MHz": 2.13}, "Ni3": {"Vzz_1e21_V_per_m2": 1.9, "asymmetry": 0.55, "isotope": "61Ni", "quadrupole_coupling_size_MHz": 7.43, "highest_NQR_line_MHz": 3.9}}}, "ground_state": {"method": "r²SCAN", "program": "our DFT code", "energy_above_hull_meV_per_atom": 107, "magnetic_order": "antiferromagnetic"}, "notes_on_the_results": {"notes": ["By Löwdin's projections, Co's d orbitals hold 7.69 electrons, and dxy + dx²−y² − (dxz + dyz)/2 − dz² is −0.13, with z along the axis of Vzz. These counts move charge from anions to cations, so they compare only between sites with like neighbours, and to about 0.03 electron. A positive imbalance makes Vzz more positive, but uneven p orbitals, which aren't counted, often outweigh it.", "The gradient at Ni1, Ni2 and Ni3 is less sure than the known error says. In our repeats of gradients over 0.3 × 10²¹ V/m² that passed our other checks, our DFT code's and VASP's sizes differed by over a quarter at 17 of 48 sites of Ni and 12 of 44 of Ir, against 4% of all others.", "At Cr1, Cr2, Ni1, Ni2 and Ni3, a coarser mesh of k-points may change the gradient by up to a quarter, or by 0.04 × 10²¹ V/m² where it is small."]}, "run_times": {"this_property": ["Our DFT code, r²SCAN single point with electric field gradients, 2 runs (12 atoms, spin-polarised): 8.6 min (660 k-points) and 12 min (1,296 k-points) on 16 vCPUs (Intel Xeon).", "Our DFT code, r²SCAN single point (12 atoms, 660 k-points, spin-polarised): 5.7 min on 16 vCPUs (Intel Xeon).", "Together these used 6.9 vCPU-hours."]}}